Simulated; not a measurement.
{"formula": "AgGa3As2Se2", "space_group": "P-4m2", "property": "point defect", "of": {"defect": "O on As's site"}, "method": {"name": "HSE06 supercell at one k-point, with the atoms held where r²SCAN left them after a search in PBEsol, and corrected for its size", "program": "VASP 6.6.1, with our DFT code for the band gap and the permittivities, and pydefect 0.10.1 for the correction", "known_error": "Twenty donors' levels were 0.13 eV from measured ones on average, but the eight deeper than 0.1 eV were 0.3 off and the worst 1.2."}, "notes": ["Charges from +1 to −1 were calculated, in a supercell of 64 atoms whose images lie 11.3 Å apart. There, at one mean-value k-point, away from Γ, VASP relaxed nine defect structures with PBEsol, and then, with r²SCAN, the best at each charge that the defect held. A relaxation stops, often at its first step in the second functional, once it is predicted to gain under 4 meV more in the first or 8 meV in the second, and that gain is counted. One that runs out of steps may have up to 50 meV left. The size correction (after Kumagai and Oba) uses a static permittivity of 10.4 to 11.9 by axis, from our DFT code's perturbation theory with r²SCAN. That functional gives this crystal a direct gap of only 0.45 eV, so the permittivity is a rough one, from a coarse k-mesh that avoids the points of high symmetry.", "Only the nearest neighbours are listed, so longer bonds may be left out.", "The remaining notes are on the crystal's structure and ground state.", "r²SCAN puts Cu's and Ag's filled d levels too high, so such a compound's gap is typically 0.6 to 1.1 eV too narrow, and can close."], "structure": {"cell": {"a": 3.992, "c": 11.979}, "sites": [["Ag", "1a", 0, 0, 0], ["Ga", "1d", 0, 0, 0.5], ["Ga", "2f", 0.5, 0.5, 0.2637], ["As", "2g", 0, 0.5, 0.3815], ["Se", "2g", 0, 0.5, 0.855]], "relaxed_in": "r²SCAN", "starting_structure": "a calculated one, made by putting other elements into a structure from the Materials Project or the Crystallography Open Database and relaxing it with the learned potential PET-OMat"}, "values": {"host_band_gap_eV": 0.94, "stable_charges": [1, 0], "transition_levels": [{"charges": "+1/0", "above_valence_band_eV": 0.84, "below_conduction_band_eV": 0.11}]}, "ground_state": {"method": "r²SCAN", "program": "our DFT code", "energy_above_hull_meV_per_atom": 16, "magnetic_order": "none"}, "notes_on_the_results": {"notes": ["VASP then ran HSE06 on three of the defect's structures and on the perfect cell, with the atoms held. Those are the states that were stable in r²SCAN or might become so, and the hybrid hasn't tested any other charge. The valence-band top is the perfect cell's highest level, moved by r²SCAN's step from its k-point to the true top, and the gap of 0.9 eV is HSE06's by our DFT code.", "As the Fermi level rises through the gap, the defect's charge goes from +1 to 0. (+1/0) lies 0.84 eV above the valence-band top and 0.11 eV below the conduction-band bottom. No negative state was found to be stable in the gap (though the crossing (0/−1) lies only 0.16 eV inside the conduction band).", "Counting from the valence-band top, the study from r²SCAN's energies, in the same gap, has (+1/0) at 0.71 eV.", "At a charge of +1, it has 4 Ga at 2.13 to 2.21 Å, where As had 4 Ga at 2.45 Å. At a charge of 0, with one unpaired electron and 33% of the atoms' spin on three Ga, it has 4 Ga at 2.09 to 2.18 Å, where As had 4 Ga at 2.45 Å."]}, "run_times": {"this_property": ["Our DFT code, r²SCAN single point (8 atoms, 50 k-points): 8 s on 4 vCPUs (AMD EPYC).", "Our DFT code, HSE06 single point with band energies (8 atoms, 147 k-points, bands at 1 k-point): 65 s on 16 vCPUs (AMD EPYC).", "Our DFT code, HSE06 single point (8 atoms, 147 k-points): 44 s on 16 vCPUs (AMD EPYC).", "Our DFT code, r²SCAN single point with band energies (8 atoms, 150 k-points, bands at 4 k-points): 10 s on 4 vCPUs (AMD EPYC).", "Our DFT code, r²SCAN DFPT permittivity and Born charges with their ground state (8 atoms, 50 k-points): 4.7 min on 4 vCPUs (AMD EPYC).", "Our DFT code, r²SCAN DFPT Γ-point phonons with their ground state (8 atoms, 50 k-points): 18 min on 4 vCPUs (AMD EPYC).", "pydefect, finite-size charge corrections, 11 runs: 2 to 3 s each on 4 vCPUs, summing to 29 s.", "Its runs, timed or not, include those on the perfect crystal, and the semilocal search for the defect's structures."]}}